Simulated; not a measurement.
{"material": "amorphous SiO₂/largely crystalline HfO₂ with an oxide layer of 75% Sc and 25% Ge", "family": "dipole layers between amorphous silica and largely crystalline hafnia", "design": {"dopant": "Ge", "codopant": "Sc", "share": 75}, "added_cations_1e14_per_cm2": {"Ge": 1.81, "Sc": 5.44}, "method": "Learned potentials made this structure. NEP89 quenched the two films, and PET-MAD relaxed them, and then, with every mass set to 25 u, melted the middle of the stack at 5000 K, held it at 3200 K for 4.5 ps, cooled it to 1400 K in 9 ps and then to 100 K, and relaxed it. r²SCAN at 500 eV (PAW, Γ point, dipole correction) then relaxed it for up to 12 steps, towards 0.12 eV/Å. Atoms tagged 0 stayed where the potentials put them, and those tagged 2 moved as one body. The undoped stacks' and crystalline oxides' values were calculated beforehand in the DFT code, with the same PAW files. A threshold shift is the vacuum step of a blank, which is the same stack with a layer of HfO₂, less this stack's.", "check_against_measurements": "This method missed its check: for six elements, differences between mean shifts were 0.32 V off, where 0.25 was allowed and predicting no change gives 0.44. That supports a large change's direction, and not its size. The other quantities are unchecked. No measured shift was compared for Ge. Measured with Sc alone, in other stacks: −0.05 V for a whole film of its oxide, with fixed charge taken out (Adachi et al., ECS Transactions 11(4), 157, 2007).", "limits": "There is no silicon channel, gate metal or fixed charge, and the layer was put at the interface by hand. The potentials have no explicit long-range electrostatics. PET-MAD's energies favour large dipoles more than r²SCAN's do, so it probably exaggerates differences between layers. The slab's free faces can set its gap. The melt's height is fixed by an assumed volume for each oxide, which the added thickness mostly repeats.", "note": "This is one small glass. Its step scatters from glass to glass by 0.6 to 1.2 V, depending on the layer, so only the mean of many is a prediction. A state's shares are as the DFT code divides it among the atoms, and another division would give other shares.", "zero_of_the_shifts": "The blank only adds HfO₂ to HfO₂, which should shift nothing, yet its vacuum step lies 0.26 ± 0.05 V from that of the stack with no layer, for an unknown cause. So the zero of these shifts is unsure by about that much, and those from the blank were mostly more negative than the measured ones. This layer's mean shift is negative from the blank and positive from the stack with no layer, so the calculation doesn't show which way it moves a threshold.", "threshold_shift_of_all_cells_V": {"mean": -0.05, "standard_error": 0.074, "cells": 128, "mean_from_the_stack_with_no_layer": 0.215}, "r2SCAN": {"vacuum_step_hafnia_less_silica_eV": -1.548, "slab_gap_eV": 4.435, "highest_filled_state_shares": {"Si": 0.01, "O": 0.94, "Hf": 0.01, "Ge": 0.0, "Sc": 0.03}, "lowest_empty_state_shares": {"Si": 0.0, "O": 0.42, "Hf": 0.57, "Ge": 0.0, "Sc": 0.01}, "threshold_shift_V": -0.427, "largest_force_left_eV_per_angstrom": 0.253, "dopants": {"Ge": {"effective_coordination_number": 3.9, "oxygen_bond_angstrom": 1.74, "share_of_its_oxygens_on_Si": 0.38, "share_of_its_oxygens_on_Hf": 0.38}, "Sc": {"effective_coordination_number": 4.39, "oxygen_bond_angstrom": 2.056, "share_of_its_oxygens_on_Si": 0.42, "share_of_its_oxygens_on_Hf": 0.47}}, "Si_O_Si_bridges": 41, "oxygens_on_one_Si": 14, "O_O_bonds": 0}, "structure_from_the_learned_potentials": {"cell_angstrom": [10.5, 10.5, 29.0], "elements": "Si Si O O O Si O Si Si O O Si O O Si O O O O O O Si O O Si Si Si Si O O O Si O O O O Si O Si O O O O O Si O O O Si O O Si O Si O O Si O O O Si O Si O O O O O Si O Si O O O O Hf O Hf O Hf O O Hf O Hf Hf O O Hf O O O Hf O Hf O Hf O O O Hf O Hf O Hf Hf O Hf O O O O O O O O O O O O Hf O O O O Hf Hf O O Hf O O O Hf Hf Hf O Hf O O Hf O O O O O O O Ge O O Sc O Sc O Ge Sc Sc O O O Sc O Sc O", "tags": "011011000100011110110110101111011001110111111100100100111010000011000100212111112222122221121212211111221112212111212121221212121222212221112211111111111111111111111", "positions_angstrom": [[5.265, 9.789, 6.32], [7.561, 5.767, 9.374], [10.246, 7.592, 16.534], [4.364, 3.748, 6.725], [8.811, 5.557, 10.38], [1.826, 5.42, 12.653], [2.082, 4.79, 7.375], [4.171, 7.804, 8.333], [0.012, 1.104, 7.047], [3.287, 9.188, 11.961], [4.382, 6.175, 8.052], [0.307, 8.926, 6.055], [2.952, 1.602, 7.53], [10.282, 1.31, 14.027], [10.202, 8.698, 11.11], [5.078, 0.232, 14.692], [7.459, 4.788, 12.417], [5.263, 8.869, 7.697], [7.787, 2.383, 13.19], [10.298, 10.168, 11.803], [6.665, 4.502, 8.845], [2.726, 7.945, 11.128], [1.79, 2.934, 9.264], [0.81, 10.486, 6.158], [5.058, 5.207, 16.184], [8.231, 9.89, 6.292], [9.844, 8.65, 15.359], [6.433, 6.036, 12.017], [2.829, 4.128, 12.674], [9.029, 9.846, 16.156], [0.596, 0.721, 8.545], [7.994, 3.292, 11.897], [1.985, 0.632, 12.807], [3.448, 6.298, 5.684], [4.139, 8.991, 5.394], [6.631, 7.378, 12.857], [3.13, 0.279, 11.677], [7.031, 2.689, 10.722], [2.056, 1.378, 8.863], [1.177, 8.194, 10.684], [9.283, 8.513, 9.808], [8.628, 7.687, 14.742], [6.525, 6.469, 10.435], [5.249, 3.096, 13.397], [10.089, 4.588, 10.479], [4.55, 0.954, 11.87], [1.498, 8.148, 5.264], [10.365, 4.466, 8.851], [0.486, 0.141, 13.226], [6.758, 9.815, 5.633], [2.825, 8.132, 7.475], [5.902, 3.363, 9.77], [8.307, 6.558, 8.144], [2.994, 7.885, 5.867], [3.77, 7.875, 9.881], [2.662, 0.566, 10.119], [4.42, 4.043, 12.37], [8.932, 0.849, 6.684], [9.379, 7.822, 12.213], [9.318, 9.075, 5.366], [3.603, 5.219, 6.945], [0.397, 2.699, 6.936], [4.455, 2.186, 7.331], [5.073, 0.924, 6.494], [4.703, 3.796, 10.764], [9.492, 3.289, 11.269], [5.297, 2.321, 8.73], [10.45, 8.149, 7.473], [1.056, 3.74, 8.045], [5.005, 5.55, 12.542], [9.045, 8.014, 8.303], [8.076, 9.159, 7.725], [2.132, 5.747, 23.676], [7.394, 4.764, 18.101], [9.127, 5.747, 23.673], [9.027, 8.783, 18.188], [1.651, 6.695, 18.209], [3.994, 5.913, 19.635], [0.378, 9.691, 18.207], [7.333, 0.815, 19.636], [9.12, 2.937, 23.732], [2.126, 0.496, 23.682], [0.378, 1.788, 23.31], [0.382, 0.535, 21.727], [9.045, 3.35, 18.241], [9.134, 9.626, 22.213], [9.132, 0.498, 23.684], [0.378, 3.261, 21.924], [3.879, 7.036, 23.308], [2.511, 8.313, 16.27], [3.765, 5.823, 15.469], [5.629, 8.186, 23.736], [7.604, 6.103, 19.585], [5.625, 0.496, 23.669], [2.164, 8.676, 18.173], [7.387, 0.529, 21.726], [2.13, 4.374, 22.205], [2.379, 1.084, 16.25], [2.204, 4.878, 20.061], [10.338, 2.051, 17.37], [5.669, 3.376, 18.362], [5.586, 9.913, 20.061], [9.125, 4.372, 22.207], [7.365, 5.783, 21.726], [0.382, 5.741, 19.484], [3.788, 0.878, 19.588], [7.281, 9.942, 18.107], [5.622, 4.376, 22.209], [2.132, 2.939, 23.733], [9.168, 4.565, 20.074], [2.129, 8.189, 23.734], [2.126, 9.962, 20.083], [1.83, 1.851, 19.076], [7.323, 2.224, 18.1], [7.384, 8.507, 21.924], [5.577, 1.885, 19.85], [5.625, 5.744, 23.687], [9.026, 9.855, 20.01], [3.867, 0.527, 21.721], [10.034, 5.101, 17.756], [5.63, 9.618, 22.205], [5.622, 2.937, 23.733], [3.878, 2.45, 18.142], [3.88, 8.503, 21.916], [6.504, 5.648, 15.554], [3.874, 1.787, 23.302], [1.912, 5.982, 16.067], [3.876, 3.251, 21.908], [5.903, 7.083, 19.781], [7.379, 7.036, 23.31], [0.382, 8.507, 21.914], [0.384, 5.784, 21.721], [7.372, 3.257, 21.914], [0.289, 0.67, 19.598], [0.382, 7.04, 23.304], [2.131, 9.625, 22.207], [3.884, 5.78, 21.725], [5.577, 8.63, 18.443], [2.679, 6.679, 12.099], [3.745, 7.808, 19.091], [7.375, 1.79, 23.304], [9.134, 8.187, 23.736], [5.546, 4.55, 20.079], [1.27, 5.731, 14.17], [5.343, 3.581, 16.24], [0.719, 5.174, 11.466], [7.581, 7.35, 17.794], [7.438, 9.899, 13.569], [2.192, 2.426, 17.325], [0.36, 9.278, 14.252], [9.421, 7.208, 19.559], [6.82, 10.068, 15.625], [1.962, 4.088, 16.787], [8.353, 5.86, 16.418], [4.712, 5.376, 17.801], [8.018, 8.313, 13.185], [6.873, 3.435, 14.836], [9.288, 1.721, 15.601], [8.621, 3.796, 15.901], [3.838, 10.089, 18.033], [9.171, 1.898, 19.78], [3.68, 10.042, 15.881], [5.428, 8.852, 16.461], [5.968, 1.104, 13.168], [7.267, 1.505, 15.475]]}, "structure_after_r2SCAN": {"cell_angstrom": [10.5, 10.5, 29.0], "elements": "Si Si O O O Si O Si Si O O Si O O Si O O O O O O Si O O Si Si Si Si O O O Si O O O O Si O Si O O O O O Si O O O Si O O Si O Si O O Si O O O Si O Si O O O O O Si O Si O O O O Hf O Hf O Hf O O Hf O Hf Hf O O Hf O O O Hf O Hf O Hf O O O Hf O Hf O Hf Hf O Hf O O O O O O O O O O O O Hf O O O O Hf Hf O O Hf O O O Hf Hf Hf O Hf O O Hf O O O O O O O Ge O O Sc O Sc O Ge Sc Sc O O O Sc O Sc O", "tags": "011011000100011110110110101111011001110111111100100100111010000011000100212111112222122221121212211111221112212111212121221212121222212221112211111111111111111111111", "positions_angstrom": [[5.265, 9.789, 6.32], [7.573, 5.768, 9.366], [10.821, 7.71, 16.076], [4.364, 3.748, 6.725], [8.84, 5.593, 10.367], [1.887, 5.477, 12.62], [2.082, 4.79, 7.375], [4.171, 7.804, 8.333], [0.012, 1.104, 7.047], [3.316, 9.27, 11.952], [4.382, 6.175, 8.052], [0.307, 8.926, 6.055], [2.952, 1.602, 7.53], [10.45, 1.519, 13.842], [10.342, 8.812, 11.001], [5.581, 0.663, 14.499], [7.54, 4.875, 12.398], [5.263, 8.869, 7.697], [7.919, 2.474, 13.154], [10.454, 10.322, 11.61], [6.665, 4.502, 8.845], [2.797, 8.012, 11.108], [1.79, 2.931, 9.269], [0.81, 10.486, 6.158], [5.202, 5.716, 16.043], [8.231, 9.89, 6.292], [10.206, 8.867, 15.151], [6.527, 6.136, 12.009], [2.925, 4.217, 12.664], [9.476, 10.04, 16.046], [0.596, 0.721, 8.545], [8.057, 3.391, 11.864], [2.139, 0.888, 12.617], [3.448, 6.298, 5.684], [4.139, 8.991, 5.394], [6.841, 7.491, 12.789], [3.246, 0.343, 11.555], [7.017, 2.721, 10.769], [2.056, 1.378, 8.863], [1.288, 8.267, 10.554], [9.322, 8.554, 9.788], [8.817, 8.03, 14.665], [6.556, 6.504, 10.413], [5.398, 3.178, 13.281], [10.134, 4.638, 10.463], [4.687, 0.986, 11.615], [1.498, 8.148, 5.264], [10.365, 4.466, 8.851], [0.649, 0.366, 13.014], [6.758, 9.815, 5.633], [2.825, 8.132, 7.475], [5.896, 3.38, 9.764], [8.307, 6.558, 8.144], [2.994, 7.885, 5.867], [3.866, 7.914, 9.892], [2.722, 0.507, 10.017], [4.512, 4.159, 12.357], [8.932, 0.849, 6.684], [9.617, 7.928, 12.167], [9.318, 9.075, 5.366], [3.603, 5.219, 6.945], [0.397, 2.699, 6.936], [4.455, 2.186, 7.331], [5.073, 0.924, 6.494], [4.73, 3.914, 10.738], [9.532, 3.328, 11.217], [5.297, 2.321, 8.73], [10.45, 8.149, 7.473], [1.056, 3.74, 8.045], [5.104, 5.669, 12.566], [9.045, 8.014, 8.303], [8.076, 9.159, 7.725], [2.566, 6.405, 23.537], [7.814, 5.312, 17.926], [9.562, 6.405, 23.533], [9.394, 9.344, 18.108], [2.01, 7.306, 18.054], [4.416, 6.525, 19.499], [0.751, 10.17, 18.084], [7.743, 1.427, 19.514], [9.555, 3.596, 23.593], [2.561, 1.155, 23.543], [0.813, 2.447, 23.171], [0.817, 1.193, 21.587], [9.45, 3.88, 18.115], [9.568, 10.284, 22.073], [9.567, 1.156, 23.544], [0.812, 3.919, 21.784], [4.314, 7.695, 23.169], [2.867, 9.182, 16.128], [3.821, 6.305, 15.482], [6.063, 8.845, 23.596], [8.007, 6.667, 19.416], [6.059, 1.154, 23.529], [2.578, 9.273, 18.005], [7.822, 1.188, 21.586], [2.565, 5.032, 22.065], [2.809, 1.62, 16.075], [2.641, 5.496, 19.928], [10.555, 2.343, 17.361], [6.088, 3.973, 18.269], [5.983, 10.553, 19.941], [9.559, 5.03, 22.067], [7.8, 6.441, 21.587], [0.806, 6.312, 19.336], [4.24, 1.438, 19.491], [7.691, 10.479, 18.03], [6.057, 5.035, 22.069], [2.566, 3.597, 23.594], [9.571, 5.174, 19.908], [2.564, 8.847, 23.595], [2.548, 10.579, 19.931], [2.267, 2.407, 18.906], [7.704, 2.803, 17.993], [7.818, 9.165, 21.784], [6.006, 2.533, 19.787], [6.059, 6.403, 23.547], [9.444, 10.476, 19.885], [4.302, 1.186, 21.582], [10.647, 5.493, 17.587], [6.065, 10.276, 22.066], [6.056, 3.595, 23.594], [4.377, 2.938, 18.021], [4.315, 9.162, 21.776], [6.619, 6.264, 15.451], [4.309, 2.446, 23.163], [1.866, 6.215, 16.012], [4.311, 3.909, 21.768], [6.349, 7.722, 19.603], [7.813, 7.694, 23.171], [0.817, 9.165, 21.774], [0.818, 6.442, 21.582], [7.806, 3.915, 21.774], [0.669, 1.26, 19.385], [0.817, 7.699, 23.165], [2.566, 10.283, 22.067], [4.318, 6.438, 21.585], [5.955, 9.256, 18.311], [2.723, 6.747, 12.07], [4.15, 8.382, 18.935], [7.809, 2.449, 23.165], [9.569, 8.845, 23.596], [6.033, 5.212, 19.941], [1.312, 5.778, 14.11], [5.601, 4.096, 16.102], [0.782, 5.211, 11.427], [8.078, 7.842, 17.596], [7.693, 10.092, 13.282], [2.764, 2.882, 17.208], [0.604, 9.498, 13.976], [9.831, 7.763, 19.417], [7.262, 10.359, 15.367], [2.302, 4.428, 16.683], [8.437, 6.305, 16.145], [5.047, 5.857, 17.698], [8.218, 8.466, 13.038], [7.063, 3.47, 14.811], [9.71, 2.14, 15.514], [8.863, 4.19, 15.735], [4.32, 10.683, 17.908], [9.571, 2.522, 19.713], [4.137, 10.626, 15.762], [5.848, 9.342, 16.332], [6.196, 1.247, 12.761], [7.773, 1.761, 15.593]]}, "run_times": ["melt and quench of 2 cells with the learned potential PET-MAD, 64 runs (165 atoms): 1,991 to 5,880 s each on 4 vCPUs (AMD EPYC, Intel Xeon).", "r²SCAN relaxation, 128 runs (165 atoms): 129 to 1,307 s each on 16 vCPUs (AMD EPYC, Intel Xeon).", "HSE06 single point, 4 runs (165 atoms): 437 to 1,139 s each on 16 vCPUs (AMD EPYC, Intel Xeon)."]}